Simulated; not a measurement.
{"formula": "Ga2S3", "space_group": "Cc", "property": "point defect", "of": {"defect": "Mg on Ga's site", "site": ["Ga", "4a", 0, 0.0663, 0]}, "method": {"name": "r²SCAN supercell at one k-point, searched from several starting structures in PBEsol, corrected for its size, and set against HSE06's band edges", "program": "VASP 6.6.1, with our DFT code for the band edges and the permittivity, and pydefect 0.10.1 for the correction", "known_error": "Twenty-four acceptors' levels were 0.26 eV from measured ones on average, and mostly too deep, and localised holes were up to 0.8 eV too deep; formation energies were 0.5 eV off for Schottky and Frenkel pairs, nearly all in halides, and a like calculation of neutral oxygen vacancies was 0.8 eV off."}, "notes": ["Charges from +1 to −1 were calculated, in a supercell of 50 atoms whose images lie 9.7 Å apart. There, at one mean-value k-point, away from Γ, VASP relaxed nine defect structures with PBEsol, and then, with r²SCAN, the best at each charge that the defect held. A relaxation stops, often at its first step in the second functional, once it is predicted to gain under 4 meV more in the first or 8 meV in the second, and that gain is counted. One that runs out of steps may have up to 50 meV left. The size correction (after Kumagai and Oba) uses a static permittivity of 7.8 to 11.7 by axis. Of two sites it is on the one that is lowest at a charge of −1, by 0.02 eV in PBEsol. Its other charges were started only there, and on another site its levels may differ.", "The remaining notes are on the crystal's structure and ground state.", "The gap in r²SCAN is typically 20 to 30% too narrow, by our tests."], "caution": "Some of these results are doubtful; see the notes after them.", "values": {"host_band_gap_eV": 2.94, "stable_charges": [0, -1], "further_charges_may_be_stable": true, "transition_levels": [{"charges": "0/-1", "above_valence_band_eV": 0.86, "below_conduction_band_eV": 2.08, "kind": "hole localised at the defect"}], "formation_energy_with_fermi_level_at_valence_band_top_eV": {"0": 1.01, "-1": 1.87}, "formation_energy_with_fermi_level_in_mid_gap_eV": 0.4, "growth_for_these_energies": {"favours_the_defect": "most", "chemical_potentials_from_elements_at_0_K_eV": {"Mg": -3.52, "Ga": -2.03}, "in_equilibrium_with": ["elemental S", "solid MgGa₂S₄ from the Materials Project"]}, "unpaired_electrons": {"0": 1, "-1": 0}, "capture_of_a_carrier": {"charge_before": 0, "captures": "electron", "zero_phonon_line_eV": 2.08, "relaxation_energy_eV": 0.44, "mean_phonon_energy_meV": 35, "huang_rhys_factor": 12.5, "classical_barrier_to_nonradiative_capture_eV": 1.54, "emission_peak_if_radiative_eV": 1.64, "emission_width_at_300_K_eV": 0.38}}, "structure": {"cell": {"a": 11.254, "b": 6.459, "c": 7.059, "beta": 121.07}, "sites": [["Ga", "4a", 0, 0.0663, 0], ["Ga", "4a", 0.159, 0.4024, 0.4902], ["S", "4a", 0.0304, 0.4128, 0.1076], ["S", "4a", 0.202, 0.0894, 0.6343], ["S", "4a", 0.3631, 0.4129, 0.117]], "relaxed_in": "r²SCAN", "starting_structure": "a measured one from the Crystallography Open Database"}, "ground_state": {"method": "r²SCAN", "program": "our DFT code", "energy_above_hull_meV_per_atom": 0, "magnetic_order": "none"}, "notes_on_the_results": {"notes": ["Aligned by the mean electrostatic potential, HSE06's valence-band top lies 0.42 eV below r²SCAN's, and its conduction-band bottom 0.20 eV above r²SCAN's, whose gap is 2.33 eV with the supercell's settings. Unless it is said below, a deep level stays put while those edges move, so its depth changes by that edge's shift.", "At the level (0/−1) the hole is localised on a single S (one with 1 Ga and 1 Mg neighbours). Its energy is taken from the orbital that it empties, in the distorted cell with that orbital filled, since r²SCAN would spread it out, and moves with the valence-band top from r²SCAN to HSE06. It isn't known whether the defect can turn positive, since no starting structure put a second hole into the first one's distortion.", "At a charge of −1, it has 4 S at 2.33 to 2.46 Å, where Ga had 4 S at 2.20 to 2.33 Å. At a charge of 0 the defect has the localised hole. 65% of its orbital is on one S, with 20% in all on two more S nearby. The first S's bond to Ga, of 2.14 Å, lengthens by 0.10 Å, and its bond to Mg, of 2.33 Å, lengthens by 0.09 Å. The S moves 0.22 Å relative to those neighbours.", "At a charge of 0 the defect can capture an electron from the conduction-band bottom, which frees 2.08 eV. The atoms then move, by 3.0 amu^½ Å in mass-weighted distance, and give 0.44 eV to phonons, so the emission peaks at 1.64 eV. Of that relaxation, 0.13 eV is the correction for the cell's size, mostly for the ions' polarisation beyond it. The motion and its forces are only those within the cell. By the forces that set off that motion, the phonons' mean energy is 35 meV, and so the Huang–Rhys factor is 12. That makes the band 0.29 eV wide at half its height in the cold, and 0.38 eV at 300 K. The two states' parabolas cross 1.5 eV up, which is the classical barrier to capture without light. Any error in HSE06's gap passes into these energies. Stiff modes rule the phonons' mean energy, so the Huang–Rhys factor is a lower bound. In our tests in GaN, this method's emission peaks were 0.15 to 0.9 eV too low.", "These further numbers aren't settled. A state at a charge of +1 isn't counted, since this method can't put a further, loosely held hole on the same footing as the trapped first one. If it is counted, then by r²SCAN's own states, at +1, 0 and −1, without the trapped one, (+1/0) lies 0.28 eV above the valence-band top.", "With the Fermi level less than 1.07 eV below the conduction-band bottom its energy is below zero, so it would form until it had pushed the Fermi level back.", "Only the nearest neighbours are listed, so longer bonds may be left out. HSE06 often makes so wide a gap too narrow, by a few tenths of an eV or, in the widest, by over 2 eV, so levels may lie further from one edge or both than is given, and one just inside the true gap may be missed. The edges' error also passes into the formation energies of charged states, and of those with a shallow or localised carrier."]}, "run_times": {"this_property": ["Our DFT code, r²SCAN single point (10 atoms, 48 k-points): 10 s on 4 vCPUs (AMD EPYC).", "Our DFT code, HSE06 single point with band energies (10 atoms, 48 k-points, bands at 3 k-points): 65 s on 16 vCPUs (AMD EPYC).", "Our DFT code, r²SCAN single point with band energies (10 atoms, 100 k-points, bands at 4 k-points): 10 s on 4 vCPUs (AMD EPYC).", "Our DFT code, r²SCAN DFPT Γ-point phonons, permittivity and Born charges with their ground state (10 atoms, 72 k-points, further k-points of its own for the field's response): 42 s on 16 vCPUs (AMD EPYC).", "pydefect, finite-size charge corrections, 17 runs: 2 to 3 s each on 4 vCPUs, summing to 44 s.", "Its runs, timed or not, include those on the perfect crystal, and any on an element, but not those behind its hull of competing phases."]}}